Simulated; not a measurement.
{"formula": "CuTaS3", "space_group": "P2_1/m", "property": "effective masses", "method": {"name": "r²SCAN+rVV10 without spin–orbit coupling or phonons, as the bare bands' conductivity masses, averaged over each edge's carriers at 300 K", "program": "The DFT code and BoltzTraP2 26.3.1"}, "notes": ["The layers lie in the ab plane.", "A carrier's mass is the harmonic mean over directions.", "The distance to the next band is the least at one k-point, among the states within 0.1 eV of the edge.", "Values are capped at 50 mₑ. A heavier mass is only rough, and the interpolation's noise can make it far too light.", "Coordinates of k are in the reciprocal axes of the conventional cell.", "The remaining notes are on the crystal's structure and ground state.", "r²SCAN+rVV10 puts Cu's and Ag's filled d levels too high, so such a compound's gap is typically 0.6 to 1.1 eV too narrow, and can close."], "caution": "Some of these results are doubtful; see the notes after them.", "structure": {"cell": {"a": 5.95, "b": 3.463, "c": 9.872, "beta": 81.16}, "sites": [["Cu", "2e", 0.1353, 0.25, 0.249], ["Ta", "2e", 0.5117, 0.25, 0.6928], ["S", "2e", 0.2744, 0.25, 0.4531], ["S", "2e", 0.7664, 0.25, 0.232], ["S", "2e", 0.6952, 0.25, 0.8771]], "relaxed_in": "r²SCAN+rVV10", "starting_structure": "a calculated one from the Alexandria database"}, "values": {"electron_mass_mₑ": 0.55, "electron_masses_by_direction_mₑ": {"along b": 0.31, "along a": 0.45, "normal to the ab plane": "over 50"}, "electron_mass_within_layers_mₑ": 0.37, "electron_density_of_states_mass_mₑ": 1.3, "effective_density_of_conduction_states_at_300_K_per_cm3": 3.7e+19, "conduction_bottom_at": "zone-boundary point k = (0.5, 0, 0)", "distance_to_the_next_conduction_band_eV": 0.2, "hole_mass_mₑ": 1.1, "hole_masses_by_direction_mₑ": {"along b": 0.72, "normal to the bc plane": 1.1, "along c": 2.0}, "hole_mass_within_layers_mₑ": 0.86, "hole_density_of_states_mass_mₑ": 3.2, "effective_density_of_valence_states_at_300_K_per_cm3": 1.4e+20, "valence_top_at": "near k = (0, 0.18, 0)", "distance_to_the_next_valence_band_eV": 0.02}, "ground_state": {"method": "r²SCAN+rVV10", "program": "dft", "energy_above_hull_meV_per_atom": 59, "magnetic_order": "none"}, "notes_on_the_results": {"notes": ["Electrons, whose edge lies at the zone-boundary point k = (0.5, 0, 0): 0.31 mₑ along b, 0.45 along a and 150 normal to the ab plane, with a harmonic mean of 0.55. Within the layers the mass runs from 0.31 mₑ along b to 0.45 along a, with a harmonic mean of 0.37. Their density-of-states mass, with all bands and valleys, is 1.29 mₑ. At the edge's own wavevector, the next band lies 0.32 eV higher. Among the states within 0.1 eV of the edge, that vertical distance falls to about 0.20 eV.", "HSE06 puts the valence top near k = (0, 0.11, 0.5), so the holes' masses may differ from these.", "The gap of these bands, 0.33 eV, is well under HSE06's with spin–orbit coupling, 0.85, so their edges may be other states than the real ones, or have other shapes.", "The remaining notes are on the crystal's structure and ground state.", "The crystal's relaxation moved far from the starting structure.", "The crystal lies 59 meV per atom above another structure of this formula, a measured one (COD 1539850) in space group Pnma."], "on_the_method": {"known_error": "These bands' gap is far from HSE06's, which our tests don't cover, and a light band's mass can then be off by a factor of two or more."}}, "run_times": {"this_property": ["r²SCAN+rVV10 single point with band energies, 5 runs (10 atoms, 126 k-points): from 7 s (bands at 77 k-points) to 11 s (bands at 259 k-points) on 16 vCPUs (AMD EPYC), summing to 45 s.", "r²SCAN+rVV10 single point with band energies (10 atoms, 126 k-points, bands at 1 k-point): 9 s on 4 vCPUs (AMD EPYC).", "BoltzTraP2, band interpolation and Boltzmann transport (10 atoms, 6 bands, 583 irreducible k-points): 8 s on 4 vCPUs (Intel Xeon).", "Together these used 13 vCPU-minutes."]}}